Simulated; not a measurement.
{"formula": "LiYbF4", "space_group": "I4_1/a", "property": "infrared spectrum", "method": {"name": "r²SCAN, from the harmonic vibrations at Γ and the Born charges, with those charges from Berry phases, and with the electronic permittivity in HSE06", "program": "dft", "known_error": "In our tests of r²SCAN on 200 measured infrared and Raman lines of 41 crystals, half of the frequencies were within 1.6% and nine in ten within 7%, soft ones worst, but no intensity was compared with a measurement; none of those tests was on a magnet."}, "notes": ["In our tests HSE06's electronic permittivity was 5% below the measured one in MnO, and 7 to 25% below PBEsol+U's in four oxides.", "By symmetry, the optical modes are 3Ag + 5Bg + 5Eg, seen in Raman spectra alone; 4Au + 4Eu, seen in infrared spectra alone; and 3Bu, seen in neither.", "Only a few kinds of bond are examined in naming a mode's motion, so it may also stretch others.", "The lines are at their harmonic, transverse frequencies. Stability away from Γ wasn't calculated. Intensities are areas, averaged over directions and for a mole of the formula as it's written. A relative one has the largest as 100, and is null where symmetry forbids the line. Brackets give the direction of the field that is absorbed. Only the main shares of the kinetic energy are given.", "The values leave out spin–orbit coupling.", "The remaining notes are on the crystal's structure and ground state.", "r²SCAN binds trivalent Yb too weakly, by about 0.6 eV for each Yb atom beyond its usual error, and divalent YbCl₂ by 0.4, in our tests against measurement. It also puts Yb's filled 4f levels too high, which narrows the gap of a compound of divalent Yb or closes it.", "Beside the open 4f shell of trivalent Ce, Eu or Yb, the gap in r²SCAN usually opens at the 4f levels, and was 4 to 8 times too narrow in our tests on five oxides.", "With spin–orbit coupling a gap in r²SCAN is usually too narrow, so it needn't be nearer the real one than the gap without.", "r²SCAN can choose the wrong magnetic order, or give one to a crystal that really has none."], "caution": "The crystal's structure or ground state is in some doubt; see the notes after the results.", "structure": {"origin_choice": 2, "cell": {"a": 5.114, "c": 10.562}, "sites": [["Li", "4a", 0, 0.25, 0.125], ["Yb", "4b", 0, 0.25, 0.625], ["F", "16f", 0.1691, 0.0296, 0.7921]], "relaxed_in": "r²SCAN", "starting_structure": "a measured one from the Crystallography Open Database"}, "values": {"infrared_active_lines": 8, "strongest_line_cm-1": 448, "its_intensity_km_per_mol": 560, "total_intensity_km_per_mol": 1639, "highest_polar_longitudinal_frequency_cm-1": 583, "lines": [{"frequency_cm-1": 130, "symmetry": "Eg", "relative_intensity": null, "raman_active": true, "kinetic_energy": "Yb 85%"}, {"frequency_cm-1": 143, "symmetry": "Eu (⊥ c)", "relative_intensity": 27, "raman_active": false, "kinetic_energy": "F 90%"}, {"frequency_cm-1": 149, "symmetry": "Ag", "relative_intensity": null, "raman_active": true, "kinetic_energy": "F 100%"}, {"frequency_cm-1": 154, "symmetry": "Bg", "relative_intensity": null, "raman_active": true, "kinetic_energy": "Yb 66%, F 22%"}, {"frequency_cm-1": 189, "symmetry": "Eg", "relative_intensity": null, "raman_active": true, "kinetic_energy": "F 85%"}, {"frequency_cm-1": 197, "symmetry": "Au (∥ c)", "relative_intensity": 28, "raman_active": false, "kinetic_energy": "F 85%"}, {"frequency_cm-1": 210, "symmetry": "Bg", "relative_intensity": null, "raman_active": true, "kinetic_energy": "F 73%, Yb 25%"}, {"frequency_cm-1": 231, "symmetry": "Au (∥ c)", "relative_intensity": 10, "raman_active": false, "kinetic_energy": "F 51%, Li 28%, Yb 22%"}, {"frequency_cm-1": 241, "symmetry": "Bu", "relative_intensity": null, "raman_active": false, "kinetic_energy": "F 100%"}, {"frequency_cm-1": 268, "symmetry": "Ag", "relative_intensity": null, "raman_active": true, "kinetic_energy": "F 100%"}, {"frequency_cm-1": 280, "symmetry": "Eu (⊥ c)", "relative_intensity": 45, "raman_active": false, "kinetic_energy": "F 71%, Yb 20%"}, {"frequency_cm-1": 323, "symmetry": "Eu (⊥ c)", "relative_intensity": 22, "raman_active": false, "kinetic_energy": "F 96%"}, {"frequency_cm-1": 332, "symmetry": "Bg", "relative_intensity": null, "raman_active": true, "kinetic_energy": "F 64%, Li 31%"}, {"frequency_cm-1": 335, "symmetry": "Eg", "relative_intensity": null, "raman_active": true, "kinetic_energy": "F 96%"}, {"frequency_cm-1": 364, "symmetry": "Bu", "relative_intensity": null, "raman_active": false, "kinetic_energy": "F 100%"}, {"frequency_cm-1": 364, "symmetry": "Au (∥ c)", "relative_intensity": 59, "raman_active": false, "kinetic_energy": "Li 56%, F 44%", "motion": "stretches Li–F"}, {"frequency_cm-1": 371, "symmetry": "Eg", "relative_intensity": null, "raman_active": true, "kinetic_energy": "F 66%, Li 30%"}, {"frequency_cm-1": 380, "symmetry": "Au (∥ c)", "relative_intensity": 1, "raman_active": false, "kinetic_energy": "F 91%"}, {"frequency_cm-1": 383, "symmetry": "Bg", "relative_intensity": null, "raman_active": true, "kinetic_energy": "F 93%"}, {"frequency_cm-1": 437, "symmetry": "Bg", "relative_intensity": null, "raman_active": true, "kinetic_energy": "Li 52%, F 48%", "motion": "stretches Li–F"}, {"frequency_cm-1": 440, "symmetry": "Ag", "relative_intensity": null, "raman_active": true, "kinetic_energy": "F 100%"}, {"frequency_cm-1": 448, "symmetry": "Eu (⊥ c)", "relative_intensity": 100, "raman_active": false, "kinetic_energy": "Li 87%", "motion": "stretches Li–F"}, {"frequency_cm-1": 463, "symmetry": "Bu", "relative_intensity": null, "raman_active": false, "kinetic_energy": "F 100%"}, {"frequency_cm-1": 475, "symmetry": "Eg", "relative_intensity": null, "raman_active": true, "kinetic_energy": "Li 62%, F 38%", "motion": "stretches Li–F"}]}, "ground_state": {"method": "r²SCAN", "program": "dft", "energy_above_hull_meV_per_atom": 0, "magnetic_order": "ferromagnetic", "kind_of_order_is_decided_in_this_method": false}, "notes_on_the_results": {"notes": ["The Born charges, as means over directions and each element's atoms, are 1.11 for Li, 3.53 for Yb and −1.16 for F. A line's dipole needn't follow from the mean Born charges, since their principal values run from −1.60 to −0.74 for F.", "The remaining notes are on the crystal's structure and ground state.", "The magnetic order is undecided, since the lowest states are too close to rank with confidence.", "The gap depends on the order: in r²SCAN and on the same k-points, another state, with opposed spins and no net moment, has a gap that is 0.05 eV wider."]}, "run_times": {"this_property": ["r²SCAN finite-difference Γ-point phonons with their ground state (12 atoms, 144 k-points, spin-polarised): 6.1 min on 16 vCPUs (AMD EPYC).", "r²SCAN single point with Berry-phase polarisation, 11 runs (12 atoms, 8×8×8 k-mesh, spin-polarised): 50 s to 2.7 min each on 16 vCPUs (AMD EPYC), summing to 23 min.", "HSE06 single point (12 atoms, 75 k-points, spin-polarised): 1.8 min on 16 vCPUs (AMD EPYC).", "HSE06 DFPT permittivity and Born charges with their ground state (12 atoms, 75 k-points, spin-polarised): 10 min on 32 vCPUs (AMD EPYC).", "Together these used 14 vCPU-hours."]}}